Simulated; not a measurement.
{"formula": "EuMn7O12", "space_group": "Im-3", "property": "magnetic ordering temperature, exchange couplings and magnons", "method": {"name": "r²SCAN+U (U = 5.4 eV on Eu and 1.7 eV on Mn) linear response, with a classical Monte Carlo", "program": "The DFT code and UppASD 6.0.2", "known_error": "Our tests had too few crystals with such spins to give its error."}, "notes": ["These values belong to the calculated collinear order, which may well not be the real one, and another order would have others.", "The spins are turned slightly, with all the electrons free to relax, and the energy is mapped on E = −Σ J e·e over pairs of unit vectors, so a positive J favours parallel spins.", "The response is on a k-mesh of 500 points, with 212 empty bands and a smearing of 0.1 eV.", "The Curie–Weiss temperature is much rougher than an ordering temperature, and can have the wrong sign where couplings compete.", "An element's sites are numbered as they come in the structure.", "The remaining notes are on the crystal's structure and ground state.", "r²SCAN puts Eu's filled 4f levels too high, which narrows the gap of a compound of divalent Eu or closes it, and its volume can be 5% too small. It also binds trivalent Eu too weakly, by about 0.6 eV for each Eu atom beyond its usual error, in our test against measurement.", "r²SCAN+U can choose the wrong magnetic order, or give one to a crystal that really has none."], "caution": "Some of these results are doubtful; see the notes after them.", "structure": {"cell": {"a": 7.443}, "sites": [["Eu", "2a", 0, 0, 0], ["Mn", "6b", 0, 0.5, 0.5], ["Mn", "8c", 0.25, 0.25, 0.25], ["O", "24g", 0, 0.1767, 0.3087]], "relaxed_in": "r²SCAN+U (U = 1.7 eV on Mn)", "starting_structure": "a calculated one from the Open Quantum Materials Database"}, "values": {"curie_temperature_K": null}, "ground_state": {"method": "r²SCAN+U", "program": "dft", "energy_above_hull_meV_per_atom": 6, "magnetic_order": "ferromagnetic", "kind_of_order_is_decided_in_this_method": false}, "notes_on_the_results": {"notes": ["None of the figures below is given as a value, since its Eu has the moment of the trivalent ion, whose real orbital moment cancels its spin, so that the real crystal may lack the model's spins on Eu.", "An oxide or a halide without a gap is often a false metal, whose couplings can be far from the real crystal's.", "In this calculation it is a metal. Its spins are Eu 6.42, Mn1 4.07 and Mn2 3.83 μB, with what they induce around them.", "The chief couplings in meV, each with the first atom's number of such neighbours: Eu–Mn2 −1.2 (8 at 3.22 Å); Mn1–Mn2 +12.0 (8 at 3.22 Å); Eu–Mn1 +2.5 (6 at 3.72 Å); Mn1–Mn1 −3.8 (4 at 3.72 Å); Mn2–Mn2 +25.9 (6 at 3.72 Å), +0.6 (12 at 5.26 Å). They are chosen by strength, number and nearness, and the strongest left out is Mn2–Mn2 +1.7 (6 at 7.44 Å).", "All of one atom's couplings add up to: Eu +10.9, Mn1 +88.8, Mn2 +243 meV. The model fades them out between 7 and 14 Å, and each sum is of the faded ones, though the chief couplings are given whole.", "In the model this order is stable against every small turn, so no spiral, canting or other order lies lower.", "In a classical Monte Carlo (UppASD) it orders at 610 K, against 790 K in mean field. The Curie–Weiss temperature is +493 K.", "Magnons, by UppASD's linear spin-wave theory without anisotropy: their band is 199 meV wide, and the stiffness D of ħω = Dq² is 174 meV Å². That is an exchange stiffness A of 12 pJ/m. The higher magnons would be broadened by the electrons' spin flips.", "The remaining notes are on the crystal's structure and ground state.", "Its Eu has a moment of about 6 μB, which marks it as trivalent, or nearly so. The real trivalent ion has no moment in its ground state, since its orbital moment, which is left out here, cancels its spin. r²SCAN+U also puts its one empty majority-spin 4f level at or just above the Fermi level, which closes any real gap or makes it far too narrow.", "The magnetic order is undecided, since the states that were compared may fill their orbitals differently.", "The crystal comes out as a metal with its U, which suits insulators: a U favours moments, and an order of charges or orbitals that would open a gap can be missed."]}, "run_times": {"this_property": ["r²SCAN+U single point (20 atoms, 72 k-points, spin-polarised, light settings): 20 s on 4 vCPUs (AMD EPYC).", "r²SCAN+U single point with exchange couplings (20 atoms, 500 k-points, spin-polarised): 69 min on 32 vCPUs (AMD EPYC).", "UppASD, classical Heisenberg Monte Carlo temperature scan with the model's ground state and spin waves (8 spins and 1,832 couplings per cell, supercells of some thousands of spins): 29 s on 16 vCPUs (AMD EPYC).", "Together these used 37 vCPU-hours."]}}